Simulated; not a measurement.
{"formula": "MoSeS", "space_group": "P-3m1", "property": "point defect", "of": {"defect": "Se on S's site"}, "method": {"name": "HSE06 supercell at one k-point, with the atoms held where r²SCAN+rVV10 left them after a search in PBEsol, and corrected for its size", "program": "VASP 6.6.1, with our DFT code for the band gap and the permittivities, and pydefect 0.10.1 for the correction", "known_error": "This sort of defect wasn't checked systematically, but donors' levels deeper than 0.1 eV were 0.3 eV from measured ones on average, and anion vacancies' 0.5 eV."}, "notes": ["Charges from +2 to −2 were calculated, in a supercell of 54 atoms whose images lie 9.7 Å apart. There, at one mean-value k-point, away from Γ, VASP relaxed 15 defect structures with PBEsol, and then, with r²SCAN+rVV10, the best at each charge that the defect held. A relaxation stops, often at its first step in the second functional, once it is predicted to gain under 4 meV more in the first or 8 meV in the second, and that gain is counted. One that runs out of steps may have up to 50 meV left. The size correction (after Kumagai and Oba) uses a static permittivity of 6.1 to 15.8 by axis.", "VASP then ran HSE06 on one of the defect's structures and on the perfect cell, with the atoms held. Those are the states that were stable in r²SCAN or might become so, and the hybrid hasn't tested any other charge. The valence-band top is the perfect cell's highest level, moved by r²SCAN's step from its k-point to the true top, and the gap of 1.3 eV is HSE06's by our DFT code.", "An electron that might trap itself beside it wasn't sought. Only the nearest neighbours are listed, so longer bonds may be left out."], "caution": "The crystal's structure or ground state is in some doubt; see the notes after the results.", "values": {"host_band_gap_eV": 1.29, "stable_charges": [0], "transition_levels": []}, "structure": {"cell": {"a": 3.241, "c": 12.871}, "sites": [["Mo", "2c", 0, 0, 0.2375], ["Se", "2d", "1/3", "2/3", 0.3688], ["S", "2d", "1/3", "2/3", 0.1193]], "relaxed_in": "r²SCAN+rVV10", "starting_structure": "a calculated one from the Materials Project"}, "ground_state": {"method": "r²SCAN+rVV10", "program": "our DFT code", "energy_above_hull_meV_per_atom": 16, "magnetic_order": "none"}, "notes_on_the_results": {"notes": ["The defect is neutral at every Fermi level, with no level found in the gap. No positive state was found to be stable in the gap. No negative state was found to be stable in the gap.", "Counting from the valence-band top, the study from r²SCAN+rVV10's energies, in the same gap, has no level in the gap.", "At a charge of 0, it has 3 Mo at 2.53 Å, where S had 3 Mo at 2.41 Å.", "The remaining notes are on the crystal's structure and ground state.", "At its size, the gap in r²SCAN+rVV10 is typically 20 to 40% too narrow, by our tests, and can be under half the real one."]}, "run_times": {"this_property": ["Our DFT code, r²SCAN single point, 2 runs (6 atoms): 4 s (98 k-points) and 16 s (432 k-points) on 4 vCPUs.", "Our DFT code, r²SCAN single point with band energies, 4 runs (6 atoms, 225 k-points): from 3 s (bands at 21 k-points) to 8 s (bands at 31 k-points) on 4 vCPUs, summing to 25 s.", "Our DFT code, HSE06 single point with band energies (6 atoms, 225 k-points, bands at 3 k-points): 1.7 min on 16 vCPUs (Intel Xeon).", "Our DFT code, HSE06 single point (6 atoms, 225 k-points): 18 s on 16 vCPUs (AMD EPYC).", "Our DFT code, r²SCAN DFPT Γ-point phonons, permittivity and Born charges with their ground state (6 atoms, 225 k-points, further k-points of its own for the field's response): 49 s on 4 vCPUs (Intel Xeon 6975P-C).", "pydefect, finite-size charge corrections, 12 runs: 2 to 5 s each on 4 vCPUs, summing to 38 s.", "Its runs, timed or not, include those on the perfect crystal, and the semilocal search for the defect's structures."]}}